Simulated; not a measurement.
{"formula": "RbDy2CuSe4", "space_group": "Cmcm", "property": "orbital make-up of the electronic states", "method": {"name": "r²SCAN+rVV10, with Löwdin's projections of the states", "program": "our DFT code", "known_error": "In our tests on 61 crystals, our DFT code and VASP agreed within 0.05 eV on a centre and 1 point on a share nine times in ten, but another choice of orbitals often changes a share by 10 to 60% of itself, and typically moves a centre by 0.1 eV, or by 0.3 for an early metal's d and 0.7 for a metal's p."}, "notes": ["Our DFT code projects the states on free atoms' orbitals, made orthogonal by Löwdin's method, and our own script averages over energy, so counts and shares are approximate.", "A shell's centre is the mean energy of the middle 80% of its filled states, over all its element's atoms, and its marks are the means around their 10% and 90% points. Its count includes its share of the bonds, so a formally empty shell has one too.", "Energies are from the valence-band top, and states are counted down to −12 eV, or −17 for Rb 4p, Dy 5d and Se 4p. A shell may have gaps between its marks, so its centre is a mean and needn't be a level. Weight in a distant band can pull a mark far out, and the centre too.", "The shares of the highest filled and the lowest empty state are means over any states that are degenerate with them. Those within 0.3 eV can differ, since a flatter band nearby can outweigh that state.", "The rest of the states lies in shells that aren't named, such as most elements' outer s, or in no orbital, as between the atoms. Most metals' empty p shells aren't projected on, so their neighbours' counts and shares take in part of that weight.", "The d shell of Dy is wide enough to take in part of the neighbours' states, so its weight in the filled states can be too high.", "These states are calculated without spin–orbit coupling, which would split Rb 4p and Se 4p.", "The remaining notes are on the crystal's structure and ground state.", "Dy is calculated as trivalent, with its 4f electrons held in the core, so their moment and levels are left out. Its PAW file is pslibrary's, regenerated with an added f projector that was set by agreement with VASP.", "r²SCAN+rVV10 puts Cu's and Ag's filled d levels too high, so such a compound's gap is typically 0.6 to 1.1 eV too narrow, and can close."], "values": {"filled_shells": {"Rb 4p": {"electrons_per_atom": 6.0, "centre_eV": -10.8, "lower_mark_eV": -11.0, "upper_mark_eV": -10.7}, "Dy 5d": {"electrons_per_atom": 1.9, "centre_eV": null, "lower_mark_eV": null, "upper_mark_eV": -1.4}, "Cu 3d": {"electrons_per_atom": 9.8, "centre_eV": -1.89, "lower_mark_eV": -3.4, "upper_mark_eV": -0.7}, "Se 4p": {"electrons_per_atom": 4.8, "centre_eV": -2.81, "lower_mark_eV": -4.4, "upper_mark_eV": -1.0}}, "shares_within_0.3_eV_of_the_valence_band_top_percent": {"Se 4p": 55, "Cu 3d": 39, "Dy 5d": 4, "the rest": 3}, "shares_within_0.3_eV_of_the_conduction_band_bottom_percent": {"Dy 5d": 78, "Se 4p": 11, "Cu 3d": 1, "the rest": 9}, "shares_of_the_highest_filled_state_percent": {"Se 4p": 58, "Cu 3d": 38, "Dy 5d": 3, "the rest": 2}, "shares_of_the_lowest_empty_state_percent": {"Dy 5d": 77, "Se 4p": 10, "Cu 3d": 3, "the rest": 9}}, "structure": {"cell": {"a": 4.098, "b": 14.102, "c": 14.247}, "sites": [["Rb", "4c", 0, 0.1102, 0.25], ["Dy", "8f", 0, 0.3657, 0.0635], ["Cu", "4c", 0, 0.837, 0.25], ["Se", "4a", 0, 0, 0], ["Se", "4c", 0, 0.4302, 0.25], ["Se", "8f", 0, 0.2632, 0.6102]], "relaxed_in": "r²SCAN+rVV10", "starting_structure": "a measured one from the Crystallography Open Database"}, "ground_state": {"method": "r²SCAN+rVV10", "program": "our DFT code", "energy_above_hull_meV_per_atom": 0, "magnetic_order_without_4f_moments": "none"}, "notes_on_the_results": {"notes": ["Part of Dy 5d lies far down, among the s bands, which pull its lower mark down to −11.6 eV, and can pull its centre too, which comes out at −3.74 eV, so neither is given as a value.", "The highest energy at which Rb 4p holds most of the states is −10.70 eV, and the next band begins 5.50 eV above that."]}, "run_times": {"this_property": ["Our DFT code, r²SCAN+rVV10 single point with density of states (16 atoms, 147 k-points, 784-point k-mesh for the density of states): 67 s on 16 vCPUs (AMD EPYC)."]}}